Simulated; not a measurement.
{"formula": "Tl3Cr2UTe6", "space_group": "C2/m", "property": "orbital make-up of the electronic states", "method": {"name": "r²SCAN+rVV10, with Löwdin's projections of the states", "program": "our DFT code", "known_error": "In our tests on 61 crystals, our DFT code and VASP agreed within 0.05 eV on a centre and 1 point on a share nine times in ten, but another choice of orbitals often changes a share by 10 to 60% of itself, and typically moves a centre by 0.1 eV, or by 0.3 for an early metal's d and 0.7 for a metal's p."}, "notes": ["Our DFT code projects the states on free atoms' orbitals, made orthogonal by Löwdin's method, and our own script averages over energy, so counts and shares are approximate.", "A shell's centre is the mean energy of the middle 80% of its filled states, over all its element's atoms, and its marks are the means around their 10% and 90% points. Its count includes its share of the bonds, so a formally empty shell has one too.", "In reality the 5f states of U are much changed by spin–orbit coupling and by correlation, which are left out, so their figures are only a rough guide.", "Densities of states are of both spins, and are converged to about 5%, except beside narrow peaks and in dips. Those at the Fermi level are averaged over about 0.1 eV, so beside a steep edge they take in its tail.", "The rest of the states lies in shells that aren't named, such as most elements' outer s, or in no orbital, as between the atoms. Most metals' empty p shells aren't projected on, so their neighbours' counts and shares take in part of that weight.", "The d shell of U is wide enough to take in part of the neighbours' states, so its weight in the filled states and at the Fermi level can be too high.", "These states are calculated without spin–orbit coupling, which would split Te 5p and Tl 6p.", "The remaining notes are on the crystal's structure and ground state.", "A partly filled 5f shell has several states in r²SCAN, and a calculation can end in one that is up to 0.1 eV per atom above the lowest, with another gap and another ranking of the magnetic orders. In our tests, r²SCAN's volumes for metals with moments on uranium ran from 4% too small to 7% too large.", "DFT can miss strong correlation in the 5f bands of uranium, so the real states at the Fermi level may be quite different.", "r²SCAN+rVV10 can give a metal moments that are too large, or that the real one lacks, and can choose the wrong order."], "caution": "The crystal's structure or ground state is in some doubt; see the notes after the results.", "values": {"filled_shells": {"Tl 6s": {"electrons_per_atom": 1.9, "centre_eV": -5.52, "lower_mark_eV": -7.0, "upper_mark_eV": -1.8}, "Tl 6p": {"electrons_per_atom": 1.1, "centre_eV": null, "lower_mark_eV": null, "upper_mark_eV": -1.4}, "Cr 3d": {"electrons_per_atom": 4.8, "centre_eV": -2.36, "lower_mark_eV": -3.8, "upper_mark_eV": -1.3}, "U 6d": {"electrons_per_atom": 2.3, "centre_eV": null, "lower_mark_eV": null, "upper_mark_eV": -1.6}, "U 5f": {"electrons_per_atom": 3.1, "centre_eV": -0.66, "lower_mark_eV": -2.0, "upper_mark_eV": -0.2}, "Te 5s": {"electrons_per_atom": 1.7, "centre_eV": -11.29, "lower_mark_eV": -12.2, "upper_mark_eV": -9.0}, "Te 5p": {"electrons_per_atom": 4.4, "centre_eV": -2.81, "lower_mark_eV": -4.9, "upper_mark_eV": -1.3}}, "states_at_the_fermi_level_per_eV_per_atom": 0.26, "mean_states_per_eV_per_atom_in_ranges_from_the_fermi_level": {"−1.5 to 0 eV": 0.48, "−0.3 to 0 eV": 0.27, "0 to 0.3 eV": 0.27, "0 to 1.5 eV": 0.56}, "shares_at_the_fermi_level_percent": {"U 5f": 27, "Te 5p": 24, "Cr 3d": 24, "Tl 6p": 14, "Te 5s": 4, "U 6d": 2, "Tl 6s": 2, "the rest": 3}, "states_at_the_fermi_level_per_eV_per_atom_of_its_element": {"Tl 6s": 0.019, "Tl 6p": 0.14, "Cr 3d": 0.37, "U 6d": 0.061, "U 5f": 0.83, "Te 5s": 0.022, "Te 5p": 0.12}}, "structure": {"cell": {"a": 7.275, "b": 12.511, "c": 8.421, "beta": 106.9}, "sites": [["Tl", "2a", 0, 0, 0], ["Tl", "4g", 0, 0.3462, 0], ["Cr", "4h", 0, 0.1676, 0.5], ["U", "2d", 0, 0.5, 0.5], ["Te", "4i", 0.2041, 0, 0.6938], ["Te", "8j", 0.2479, 0.3201, 0.7036]], "relaxed_in": "r²SCAN+rVV10", "starting_structure": "a calculated one from the Alexandria database"}, "ground_state": {"method": "r²SCAN+rVV10", "program": "our DFT code", "energy_above_hull_meV_per_atom": 29, "magnetic_order": "ferromagnetic"}, "notes_on_the_results": {"notes": ["Part of Tl 6p lies far down, among the s bands, which pull its lower mark down to −11.5 eV, and can pull its centre too, which comes out at −4.68 eV, so neither is given as a value.", "Part of U 6d lies far down, among the s bands, which pull its lower mark down to −11.3 eV, and can pull its centre too, which comes out at −3.98 eV, so neither is given as a value.", "Energies are from the Fermi level, and states are counted down to −12 eV, or −17 for Tl 6s, Tl 6p, Cr 3d, U 6d, Te 5s and Te 5p. A shell may have gaps between its marks, so its centre is a mean and needn't be a level. Weight in a distant band can pull a mark far out, and the centre too.", "Within 1.5 eV of the Fermi level the density of states, per eV and atom and averaged over about 0.1 eV, is highest (1.56) at +1.45 eV.", "The remaining notes are on the crystal's structure and ground state.", "The ground state's moments on uranium are the spins alone, without the orbital moments that spin–orbit coupling brings. The real moments on uranium, and their order, may be quite different, and in many such metals they vanish."]}, "run_times": {"this_property": ["Our DFT code, r²SCAN+rVV10 single point with density of states (12 atoms, 288 k-points, 18×18×18 k-mesh for the density of states, spin-polarised): 22 min on 16 vCPUs (Intel Xeon)."]}}